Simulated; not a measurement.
{"formula": "Fe15Ir", "space_group": "Pm-3m", "property": "plasma frequency and Fermi velocity", "method": {"name": "r²SCAN", "program": "The DFT code and BoltzTraP2 26.3.1", "known_error": "In our tests on 28 metals, its plasma frequencies missed the measured ones by 13% in the median and were mostly too high, most of all in the magnets Fe and FeSn, at 1.7 and 2.6 times the measured."}, "notes": ["BoltzTraP2 interpolated the bands from 280 irreducible k-points. The sums over the Fermi surface are at 300 K, without spin–orbit coupling. The plasma frequency is Drude's, unscreened. All electrons are taken to have one mean free path λ, which isn't calculated. Correlations that make electrons heavier are left out.", "These are the figures of the magnetic order that is given, and can change much with that order.", "The remaining notes are on the crystal's structure and ground state.", "r²SCAN can give a metal moments that are too large, or that the real one lacks, and can choose the wrong order."], "values": {"plasma_frequency_eV": 5.17, "rms_fermi_velocity_1e5_m_per_s": 4.06, "resistivity_times_mean_free_path_1e-16_ohm_m2": 9.4, "spin_polarisation_of_current_percent": 30}, "structure": {"cell": {"a": 5.762}, "sites": [["Fe", "1a", 0, 0, 0], ["Fe", "3c", 0, 0.5, 0.5], ["Fe", "3d", 0.5, 0, 0], ["Fe", "8g", 0.2468, 0.2468, 0.2468], ["Ir", "1b", 0.5, 0.5, 0.5]], "relaxed_in": "r²SCAN", "starting_structure": "a calculated one, made by putting other elements into a structure from the Materials Project or the Crystallography Open Database and relaxing it with the learned potential PET-OMat"}, "ground_state": {"method": "r²SCAN", "program": "dft", "energy_above_hull_meV_per_atom": 0, "magnetic_order": "ferromagnetic"}, "notes_on_the_results": {"notes": ["The mean plasma frequency is 4.17 eV for the majority spin and 3.05 eV for the minority spin, which add in squares. In these sums the two spins have 0.13 and 0.61 states per eV and atom, with root-mean-square velocities of 7.93 and 2.63 × 10⁵ m/s. With one relaxation time, the current's spin polarisation is 30%, in favour of the majority spin."]}, "run_times": {"this_property": ["r²SCAN single point with band energies, 11 runs (16 atoms, 1,024 k-points, spin-polarised): from 21 s (bands at 28 k-points) to 2.1 min (bands at 140 k-points) on 16 vCPUs, summing to 8.0 min.", "BoltzTraP2, band interpolation and Boltzmann transport, 4 runs (16 atoms, 31 bands): from 20 s (140 irreducible k-points) to 29 s (280 irreducible k-points) on 4 vCPUs (Intel Xeon), summing to 1.7 min.", "Together these used 2.2 vCPU-hours."]}}